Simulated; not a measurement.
{"formula": "LiBaPaTe3", "space_group": "P2_1/m", "property": "relaxed structure and formation energy", "method": {"name": "r²SCAN+rVV10", "program": "dft", "known_error": "On compounds of Pa to Cm in our tests, with or without rVV10, it missed over 50 measured formation enthalpies by 0.07 to 0.08 eV per atom and 147 volumes by 2.2% on average. Its competing phases and elements may have used any of our builds. Put on one zero, their energies agreed within 0.13 meV per atom in nine of ten, but about one magnetic run in fifty ended in another state."}, "notes": ["A learned potential took the relaxation's first steps, and DFT finished it. No distortion of lower symmetry was looked for, except any that an order of spins or orbitals brings, so the crystal may be unstable against one.", "The values with spin–orbit coupling rest on a further run, with no atom moved and the spins started along c. All the others leave it out. With Pa to Cm we haven't tested the coupling's effect on the formation energy against measurement, and it can differ much between functionals and between programs.", "The hull is built from a list of measured and predicted phases of these elements, in the same method. Most of those were relaxed by a learned potential and then loosely by DFT, which in a few left the potential's cell as it was.", "In our tests the cohesive energies of Th to Cm missed by up to 1 eV per atom.", "The states at the Fermi level are averaged over about 0.1 eV.", "A label such as Te1 counts that element's sites, in the structure's order.", "The formation energy is relative to bcc Li, bcc Ba, tetragonal Pa and trigonal Te.", "Our list of phases has no other structure of this formula, so none was compared.", "Few compounds of Pa have been made, so a missing competing phase is likelier than usual.", "A partly filled 5f shell has several states in r²SCAN, and a calculation can end in one that is up to 0.1 eV per atom above the lowest, with another gap and another ranking of the magnetic orders. In our tests, r²SCAN's volumes for metals with moments on uranium, plutonium or americium ran from 6% too small to 15% too large.", "Protactinium has no stable isotope, so this crystal is radioactive.", "r²SCAN+rVV10 can give a metal moments that are too large, or that the real one lacks, and can choose the wrong order."], "caution": "Some of these results are doubtful; see the notes after them.", "values": {"formation_energy_eV_per_atom": -1.384, "energy_above_hull_meV_per_atom": 31, "cohesive_energy_eV_per_atom": 4.42, "band_gap_eV": 0.0, "states_at_fermi_level_per_eV_per_atom": 0.09, "unenhanced_sommerfeld_coefficient_mJ_per_K2_per_mol_of_atoms": 0.21, "density_g_per_cm3": 6.3, "volume_Å3_per_atom": 33.28, "magnetic_order": "ferromagnetic", "kind_of_order_is_decided_in_this_method": false, "net_moment_μB_per_formula_unit": 1.91, "formation_energy_with_spin_orbit_eV_per_atom": -1.376, "band_gap_with_spin_orbit_eV": 0.0, "states_at_fermi_level_with_spin_orbit_per_eV_per_atom": 0.11, "dimensions_of_bonding": 3, "is_polar": false, "nearest_neighbours_Å": {"Li–Te": 2.72, "Pa–Te": 3.11, "Ba–Te": 3.46}, "neighbours": {"Li": "4 Te (2 at 2.72, 1 at 2.73 and 1 at 2.78 Å) [LiTe₄ tetrahedron, angles 105 to 113°]", "Ba": "7 Te (2 at 3.46, 2 at 3.53 and 3 at 3.55 Å)", "Pa": "6 Te (1 at 3.11, 2 at 3.12 and 3 at 3.17 Å) [PaTe₆ octahedron, angles 83 to 102°]", "Te1": "1 Li at 2.73 Å, 2 Pa at 3.17 Å and 3 Ba at 3.55 Å", "Te2": "3 Pa (1 at 3.11 and 2 at 3.12 Å) and 2 Ba at 3.46 Å", "Te3": "3 Li (2 at 2.72 and 1 at 2.78 Å), 1 Pa at 3.17 Å and 2 Ba at 3.53 Å"}, "shortest_distances_of_other_pairs_Å": {"Li–Li": 3.05, "Li–Pa": 3.8, "Li–Ba": 3.83, "Pa–Pa": 3.94}, "lowest_mixture_of_other_formulas": [{"formula": "BaPa2Te5", "space_group": "I4/mcm", "share_of_atoms": 0.487, "formation_energy_eV_per_atom": -1.356, "structure_is_by_analogy": true}, {"formula": "Li2Te", "space_group": "Fm-3m", "share_of_atoms": 0.25, "formation_energy_eV_per_atom": -1.178, "structure_is_from": "the Materials Project"}, {"formula": "BaTe", "space_group": "Fm-3m", "share_of_atoms": 0.211, "formation_energy_eV_per_atom": -2.114, "structure_is_from": "the Materials Project"}, {"formula": "Pa7Te", "space_group": "Fm-3m", "share_of_atoms": 0.051, "formation_energy_eV_per_atom": -0.245, "structure_is_from": "Alexandria"}], "energy_above_that_mixture_meV_per_atom": 31}, "structure": {"cell": {"a": 9.46, "b": 4.454, "c": 9.931, "beta": 107.38}, "sites": [["Li", "2e", 0.0855, 0.25, 0.0952], ["Ba", "2e", 0.1848, 0.25, 0.7488], ["Pa", "2e", 0.6477, 0.25, 0.635], ["Te", "2e", 0.1178, 0.25, 0.3773], ["Te", "2e", 0.5582, 0.25, 0.3067], ["Te", "2e", 0.7814, 0.25, 0.9678]], "relaxed_in": "r²SCAN+rVV10", "before_relaxation": {"source": "a calculated one from the Alexandria database", "space_group": "P2_1/m", "cell": {"a": 9.523, "b": 4.477, "c": 10.026, "beta": 107.57}, "sites": [["Li", "2e", 0.086, 0.25, 0.0948], ["Ba", "2e", 0.1868, 0.25, 0.7477], ["Pa", "2e", 0.6505, 0.25, 0.6371], ["Te", "2e", 0.1177, 0.25, 0.3759], ["Te", "2e", 0.5559, 0.25, 0.3116], ["Te", "2e", 0.7797, 0.25, 0.9671]]}}, "notes_on_the_results": {"notes": ["Through its 4 Te, Li shares edges with 2 Li, 3 Ba and 2 Pa, and corners with 2 Li (Li–Te–Li 110°), 3 Ba and 1 Pa. Through its 7 Te, Ba shares faces with 2 Ba, edges with 3 Li, 2 Ba and 4 Pa, and corners with 3 Li and 6 Pa. Through its 6 Te, Pa shares edges with 2 Li, 4 Ba and 4 Pa, and corners with 1 Li and 6 Ba.", "The moments on protactinium are the spins alone, without the orbital moment, which opposes the spin and is usually as large or larger. The real moments on protactinium, and their order, may be quite different, and in many such metals they vanish.", "The magnetic order is undecided, since the lowest states are too close to rank with confidence.", "It has no gap, as the valence and conduction bands overlap, by at least 0.45 eV. DFT can miss strong correlation in the 5f bands of protactinium, so the real states at the Fermi level may be quite different.", "With spin–orbit coupling it has no gap, as the valence and conduction bands, of both spins together, overlap by at least 0.28 eV. Without it there is none, as they overlap by at least 0.28 eV. The two overlaps come from different k-points, so a change in them needn't all be the coupling's."]}, "run_times": {"relaxation_and_ground_state": ["The learned potential PET-MAD, first guess at the structure, which DFT may not use (12 atoms): 15 s on 4 vCPUs (Intel Xeon).", "r²SCAN+rVV10 single point (12 atoms, 24 k-points, spin-polarised): 45 s on 4 vCPUs (Intel Xeon).", "r²SCAN+rVV10 single point, 18 runs: from 5 s (12 atoms, 120 k-points, light settings) to 2.2 min (48 atoms, 36 k-points, spin-polarised, light settings) on 16 vCPUs, summing to 13 min.", "r²SCAN+rVV10 relaxation (12 atoms, 100 k-points, spin-polarised, 6 steps): 80 s on 16 vCPUs (Intel Xeon).", "r²SCAN+rVV10 single point with band energies, 3 runs (12 atoms, 280 k-points, spin-polarised): from 25 s (bands at 16 k-points) to 71 s (bands at 198 k-points) on 16 vCPUs, summing to 2.4 min.", "r²SCAN+rVV10 single point with density of states (12 atoms, 48 k-points, 384-point k-mesh for the density of states, spin-polarised): 32 s on 16 vCPUs (Intel Xeon).", "r²SCAN+rVV10+SOC single point with density of states (12 atoms, 48 k-points, 384-point k-mesh for the density of states): 68 s on 16 vCPUs (AMD EPYC).", "r²SCAN+rVV10+SOC single point with band energies (12 atoms, 48 k-points, bands at 17 k-points): 82 s on 16 vCPUs (Intel Xeon).", "Together these used 5.3 vCPU-hours."]}}